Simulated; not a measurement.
{"series": "MoN(CO)*, on the clean faces of conductors", "what_changes": "the face", "about": "These values are gathered from the members' own records, and the series may have further members that aren't given here. A pair of members is compared in the methods that have both. The methods disagree on it if two put it in opposite orders, each by more than any stated margin, and it's otherwise too close to tell if one is within that margin. Signs are counted likewise. A percentage is null where the mean size is within the margin. Agreement between methods doesn't show that they're right.", "quantities": [{"quantity": "the energy of Mo(solid) + CH4(g) + H2O(g) + NH3(g) → MoN(CO)* + 4.5 H2(g), in eV", "methods_and_checks": ["Plane-wave PAW DFT. rev-vdW-DF2 made the structures and vibrations, from starts that learned potentials proposed, and r²SCAN+rVV10, optB88-vdW and RPBE are single points on those structures. optB88-vdW is close kin to rev-vdW-DF2, so their agreement shows little, and RPBE has no dispersion, so it binds large fragments too weakly. A star marks what is adsorbed. Each fragment is alone in its cell on a clean face, where a film that grows is crowded and rough. Energies are electronic, with no zero-point energy unless they say so. Against 9 binding energies of H, O and small molecules on Ru, Rh and Ir, derived from measurements, the mean absolute error was 0.33 eV (29% of the mean size) in rev-vdW-DF2, 0.49 (43%) in r²SCAN+rVV10, 0.33 (29%) in optB88-vdW and 0.29 (25%) in RPBE. In rev-vdW-DF2, all of them were too strong. RPBE's error is mostly that of NH₃ and two alkanes, which it binds too weakly or not at all. In rev-vdW-DF2, 7 differences between them of over 0.2 eV (0.61 on average) were 25% off, and 100% had the right sign. So rev-vdW-DF2 missed our pass mark (0.2 eV and 25%, with differences under 50% off and 85% right in sign). Trends between faces are barely tested. No measured case had a halogen, a precursor or a large ligand, or was on Mo or a compound. In all 26 whole reactions that were checked against tabulated enthalpies (of metal halides, carbonyls and RuO₄), all four methods put the way from the gaseous precursor to the film too far uphill, by a mean 1.6 to 1.9 eV a molecule (47% to 57% of the mean size). Their spread doesn't show this error, and how it's shared among the steps is unknown."], "members": [{"member": "Mo(110)", "rev-vdW-DF2": 0.31, "r²SCAN+rVV10": 0.49, "optB88-vdW": 0.14, "RPBE": 1.08}, {"member": "β-Mo₂N(001)", "rev-vdW-DF2": 2.07, "r²SCAN+rVV10": 2.36, "optB88-vdW": 1.84, "RPBE": 2.83}], "agreement": {"margin": 0.05, "all methods but RPBE": {"on_each_member's_sign": {"agree": 2, "disagree": 0}, "on_each_pair's_order": {"agree": 1, "disagree": 0}}, "all methods": {"on_each_member's_sign": {"agree": 2, "disagree": 0}, "on_each_pair's_order": {"agree": 1, "disagree": 0}}, "r²SCAN+rVV10 against rev-vdW-DF2": {"on_each_member's_sign": {"agree": 2, "disagree": 0}, "on_each_pair's_order": {"agree": 1, "disagree": 0}, "mean_difference": 0.235, "mean_absolute_difference_as_percent_of_the_mean_size": 19.7, "mean_absolute_difference_in_changes_between_members_as_percent_of_their_mean_size": 6.3}, "optB88-vdW against rev-vdW-DF2": {"on_each_member's_sign": {"agree": 2, "disagree": 0}, "on_each_pair's_order": {"agree": 1, "disagree": 0}, "mean_difference": -0.2, "mean_absolute_difference_as_percent_of_the_mean_size": 16.8, "mean_absolute_difference_in_changes_between_members_as_percent_of_their_mean_size": 3.4}, "RPBE against rev-vdW-DF2": {"on_each_member's_sign": {"agree": 2, "disagree": 0}, "on_each_pair's_order": {"agree": 1, "disagree": 0}, "mean_difference": 0.765, "mean_absolute_difference_as_percent_of_the_mean_size": 64.3, "mean_absolute_difference_in_changes_between_members_as_percent_of_their_mean_size": 0.6}}}]}